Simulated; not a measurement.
{"series": "on bare Rh(111): MoL₆ dissociates at its bond to L", "what_changes": "the ligand L", "about": "These values are gathered from the members' own records, and the series may have further members that aren't given here. A pair of members is compared in the methods that have both. The methods disagree on it if two put it in opposite orders, each by more than any stated margin, and it's otherwise too close to tell if one is within that margin. Signs are counted likewise. A percentage is null where the mean size is within the margin. Agreement between methods doesn't show that they're right.", "quantities": [{"quantity": "the largest rise on the whole way from the reactants to the products, any desorption included, in eV", "methods_and_checks": ["Plane-wave PAW DFT on slabs in the DFT code, with no zero-point terms. A learned potential proposed the structures, r²SCAN+rVV10 converged them, and any other method is a single point on those. This sort of step missed our check against measurements. Against 10 barriers from the gas to the dissociation of H₂, CH₄ and NH₃ on elemental metals, derived from experiments, r²SCAN+rVV10 was off by 0.34 eV on average (55% of their mean size), and too low in 9. Of 24 differences over 0.3 eV between those cases, r²SCAN+rVV10 had the right sign in 24, and was off by 0.26 eV (35%) on average. Most of the references are for a rigid face, where ours relaxes. That of H₂ on Ru is on the way in from the gas, where ours is a later saddle. No precursor was checked. RPBE has no dispersion term, so can put a state that dispersion binds, as it does a large adsorbed molecule, far too high. The methods' agreement is therefore also counted without it."], "members": [{"member": "CO", "note": "No saddle was found. Its own record lists a doubt.", "r²SCAN+rVV10": 0.0}, {"member": "F", "note": "Its own record lists a doubt.", "r²SCAN+rVV10": 0.32, "rev-vdW-DF2": 0.42, "RPBE": 1.18}]}, {"quantity": "the adsorption energy, in eV", "methods_and_checks": ["Plane-wave PAW DFT on slabs in the DFT code, with no zero-point terms. A learned potential proposed the structures, r²SCAN+rVV10 converged them, and any other method is a single point on those. This sort of step missed our check against measurements. Against 10 barriers from the gas to the dissociation of H₂, CH₄ and NH₃ on elemental metals, derived from experiments, r²SCAN+rVV10 was off by 0.34 eV on average (55% of their mean size), and too low in 9. Of 24 differences over 0.3 eV between those cases, r²SCAN+rVV10 had the right sign in 24, and was off by 0.26 eV (35%) on average. Most of the references are for a rigid face, where ours relaxes. That of H₂ on Ru is on the way in from the gas, where ours is a later saddle. No precursor was checked. RPBE has no dispersion term, so can put a state that dispersion binds, as it does a large adsorbed molecule, far too high. The methods' agreement is therefore also counted without it."], "members": [{"member": "CO", "note": "Its own record lists a doubt.", "r²SCAN+rVV10": -3.62, "rev-vdW-DF2": -2.93, "RPBE": -0.87}, {"member": "F", "note": "Its own record lists a doubt.", "r²SCAN+rVV10": -1.58, "rev-vdW-DF2": -0.88, "RPBE": 0.03}], "agreement": {"margin": 0.03, "all methods but RPBE": {"on_each_member's_sign": {"agree": 2, "disagree": 0}, "on_each_pair's_order": {"agree": 1, "disagree": 0}}, "all methods": {"on_each_member's_sign": {"agree": 1, "disagree": 0, "too_close_to_tell": 1}, "on_each_pair's_order": {"agree": 1, "disagree": 0}}, "rev-vdW-DF2 against r²SCAN+rVV10": {"on_each_member's_sign": {"agree": 2, "disagree": 0}, "on_each_pair's_order": {"agree": 1, "disagree": 0}, "mean_difference": 0.695, "mean_absolute_difference_as_percent_of_the_mean_size": 26.7, "mean_absolute_difference_in_changes_between_members_as_percent_of_their_mean_size": 0.5}, "RPBE against r²SCAN+rVV10": {"on_each_member's_sign": {"agree": 1, "disagree": 0, "too_close_to_tell": 1}, "on_each_pair's_order": {"agree": 1, "disagree": 0}, "mean_difference": 2.18, "mean_absolute_difference_as_percent_of_the_mean_size": 83.8, "mean_absolute_difference_in_changes_between_members_as_percent_of_their_mean_size": 55.9}}}, {"quantity": "the reaction energy, in eV", "methods_and_checks": ["Plane-wave PAW DFT on slabs in the DFT code, with no zero-point terms. A learned potential proposed the structures, r²SCAN+rVV10 converged them, and any other method is a single point on those. This sort of step missed our check against measurements. Against 10 barriers from the gas to the dissociation of H₂, CH₄ and NH₃ on elemental metals, derived from experiments, r²SCAN+rVV10 was off by 0.34 eV on average (55% of their mean size), and too low in 9. Of 24 differences over 0.3 eV between those cases, r²SCAN+rVV10 had the right sign in 24, and was off by 0.26 eV (35%) on average. Most of the references are for a rigid face, where ours relaxes. That of H₂ on Ru is on the way in from the gas, where ours is a later saddle. No precursor was checked. RPBE has no dispersion term, so can put a state that dispersion binds, as it does a large adsorbed molecule, far too high. The methods' agreement is therefore also counted without it."], "members": [{"member": "CO", "note": "Its own record lists a doubt.", "r²SCAN+rVV10": -4.33, "rev-vdW-DF2": -3.68, "RPBE": -1.42}, {"member": "F", "note": "Its own record lists a doubt.", "r²SCAN+rVV10": -1.42, "rev-vdW-DF2": -0.57, "RPBE": 1.0}], "agreement": {"margin": 0.03, "all methods but RPBE": {"on_each_member's_sign": {"agree": 2, "disagree": 0}, "on_each_pair's_order": {"agree": 1, "disagree": 0}}, "all methods": {"on_each_member's_sign": {"agree": 1, "disagree": 1}, "on_each_pair's_order": {"agree": 1, "disagree": 0}}, "rev-vdW-DF2 against r²SCAN+rVV10": {"on_each_member's_sign": {"agree": 2, "disagree": 0}, "on_each_pair's_order": {"agree": 1, "disagree": 0}, "mean_difference": 0.75, "mean_absolute_difference_as_percent_of_the_mean_size": 26.1, "mean_absolute_difference_in_changes_between_members_as_percent_of_their_mean_size": 6.9}, "RPBE against r²SCAN+rVV10": {"on_each_member's_sign": {"agree": 1, "disagree": 1}, "on_each_pair's_order": {"agree": 1, "disagree": 0}, "mean_difference": 2.67, "mean_absolute_difference_as_percent_of_the_mean_size": 92.7, "mean_absolute_difference_in_changes_between_members_as_percent_of_their_mean_size": 16.8}}}]}